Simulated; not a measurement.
{"film": "amorphous GeSe", "guest": "Pb", "method": "Plane-wave PAW DFT in our DFT code, at Γ, in fixed periodic cells with one added atom of the guest. Many starts were proposed by a learned potential, and r²SCAN found every structure here, with a cutoff of 330 eV, coarse grids and a held total spin. Energies are single points at those structures, with a free spin and the program's search for lower electronic states, in r²SCAN, r²SCAN+rVV10 and PBEsol at 570 eV, and in HSE06 and DD-PBE0 at 510 eV. (The cutoffs are smooth, and the program's warnings quote their upper ends, 10% higher.) Another method may prefer another site, spin or path than r²SCAN's. DD-PBE0 is PBE0 with 1/ε∞ of exact exchange, here 0.11. A full shell with a wide gap was tested for a magnetic state only in r²SCAN. There is no spin–orbit coupling, and no thermal or zero-point term. A cell's highest filled and lowest empty Kohn–Sham levels are given where they lie at the guest, shifted for its images, which can put them outside the gap.", "cells": "The film is modelled by 6 periodic cells, with no surface, which were chosen from 10 for a low energy and a wide gap. First a learned NEP potential quenched them from the melt at a median rate of about 0.5 K/ps under 0.3 GPa, and the learned PET-MAD-S 1.6 annealed those. r²SCAN, in an earlier build of our DFT code, then aged each by keeping whichever of over 100 local disturbances lowered it, and r²SCAN+rVV10 relaxed it to zero stress. This record uses 2 of them.", "check_against_measurements": "We found no measured energy of solution or charge level to check these against. In As₂Se₃, cells with Cu, Ag or Au are stablest at −1 at mid-gap, while tracers of all three drift as about +1 in the real glass. In HSE06, +1 lies under 0.1 eV higher (4% of the gap or less). The guest's Bader charge is nearly the same at both, so the glass holds the two further electrons. Ten ions' bonds in silica, two silicate glasses and As₂Se₃ were a mean of 3.7% from those in X-ray absorption, and mostly too long, which missed our mark of 3%. The measured ions have compensating charges nearby, which these lack, and six are in a glass of another composition.", "known_errors": "Cells scatter by a median 0.14 eV, and in 10 trials another seed's first search moved the stablest energy by a mean of 0.15 eV (each about 6% of a typical one), and at worst by 0.65 eV. In cells four times as large, 9 energies at charge +1 moved by a mean of 0.02 eV (about 1%), 16 at +2 by 0.10 eV (2%), and 10 at higher charges by 0.25 eV (5%), and at worst by 0.53 eV. About a tenth of charged sites have a potential that is centred away from the guest, and can be further off. VASP's r²SCAN, at the same structures, differed from 21 energies of solution by a mean of 0.04 eV (1.5%). A search twice as hard found a site over 0.1 eV lower for 16 of 81 charges, and ended that much higher for 3. Real films have rarer and deeper sites, and other defects, than a few small cells do, and their density may differ.", "film_alone": {"atoms_in_a_cell": {"Ge": 52, "Se": 52}, "density_g_per_cm3": 4.72, "r²SCAN_permittivity_at_Γ_as_a_median_of_three_cells": {"static": 15.19, "optical": 8.98}, "gap_at_Γ_eV": {"r²SCAN": 0.98, "r²SCAN+rVV10": 0.97, "PBEsol": 0.78, "HSE06": 1.33, "DD-PBE0": 1.3}}, "definitions": "An energy of solution is that of moving one atom from its own crystal (fcc Pb, relaxed in each semilocal method on a dense mesh), or from the vacuum, to the lowest site found in a cell. Any electrons go to or from the middle of that method's gap. A real contact sets another Fermi level, and each eV higher adds the charge × 1 eV, so a negative energy needn't mean that the metal dissolves. A charge is the whole cell's, and needn't be the guest's oxidation state. Its images are corrected by Kumagai and Oba's scheme. Charges from 0 to +4 were tried. A learned potential relaxed over 100 starts in a cell, in its voids and its bonds, and at each charge r²SCAN relaxed the lowest few and some others. The guest replaces no atom, so a slow reaction with the film could end lower. A charge has values only if r²SCAN leaves no loose electron, hole or spin in the film in at least half of the cells, though the film's own bonds may take up or give a pair of electrons. A level under 0 or over the gap lies in a band. Two of the film's atoms count as bonded up to 0.33 Å over their covalent radii's sum, unless both are Si, Ge, B or P and they share two or more N, O or C neighbours. A bond is listed as broken or made only if their distance also changes by over 0.5 Å, and a metal's contacts with metals, Si or Ge aren't listed.", "stablest_charge_at_mid-gap": {"r²SCAN": "0", "r²SCAN+rVV10": "0", "PBEsol": "0", "HSE06": "0", "DD-PBE0": "0"}, "its_mean_energy_of_solution_eV": {"from_its_crystal": {"r²SCAN": -0.39, "r²SCAN+rVV10": -0.56, "PBEsol": -0.59}, "from_the_free_atom": {"r²SCAN": -3.21, "r²SCAN+rVV10": -3.66, "PBEsol": -3.94, "HSE06": -3.04, "DD-PBE0": -3.12}}, "references'_moments_μB": {"the_free_atom": 2.0}, "mean_charge_levels_over_the_valence_edge_eV": {"r²SCAN": {"+4/+2": -0.13, "+2/0": 0.27}, "r²SCAN+rVV10": {"+4/+2": -0.14, "+2/0": 0.26}, "PBEsol": {"+4/+2": -0.09, "+2/0": 0.2}, "HSE06": {"+4/+2": 0.12, "+2/0": 0.47}, "DD-PBE0": {"+4/+2": 0.11, "+2/0": 0.46}}, "methods_agree_on": {"the_stablest_charge": true, "the_sign_from_its_crystal": true, "the_sign_from_the_free_atom": true}, "by_charge": {"0": {"mean_from_its_crystal_eV": {"r²SCAN": -0.39, "r²SCAN+rVV10": -0.56, "PBEsol": -0.59}, "mean_from_the_free_atom_eV": {"r²SCAN": -3.21, "r²SCAN+rVV10": -3.66, "PBEsol": -3.94, "HSE06": -3.04, "DD-PBE0": -3.12}, "r²SCAN_lowest_sites": {"cell 1": {"from_its_crystal_eV": -0.51, "film's_bonds_changed": {"broken": {"Ge–Se": 2}, "made": {"Ge–Ge": 1, "Ge–Se": 2}}, "neighbours_Å": "Se 2.95, Se 3.00, Se 3.04, Se 3.07, Se 3.10", "guest's_Bader_charge_e": 0.96, "cell's_moment_μB": 0, "atoms_within_3.6_Å_of_the_guest_xyz": "Se -2.41 -1.29 -1.13; Se 1.29 -0.42 -2.67; Se -1.19 0.85 2.67; Se 1.25 -2.33 1.55; Se -0.91 2.30 -1.86; Se 2.46 2.33 -0.05"}, "cell 2": {"from_its_crystal_eV": -0.28, "film's_bonds_changed": {"broken": {"Ge–Se": 5}, "made": {"Ge–Se": 4, "Ge–Ge": 1}}, "neighbours_Å": "Se 2.80, Se 2.92, Se 3.08, Se 3.15", "guest's_Bader_charge_e": 0.91, "cell's_moment_μB": 0, "atoms_within_3.6_Å_of_the_guest_xyz": "Se 1.36 2.37 0.63; Se 1.93 -1.34 1.74; Se -1.21 0.68 2.75; Se 1.84 -1.87 -1.75; Se -0.04 1.27 -3.04; Ge 1.33 -3.21 0.31; Ge -1.27 -3.32 0.35"}}}, "+2": {"mean_from_its_crystal_eV": {"r²SCAN": 0.05, "r²SCAN+rVV10": -0.1, "PBEsol": -0.2}, "mean_from_the_free_atom_eV": {"r²SCAN": -2.76, "r²SCAN+rVV10": -3.2, "PBEsol": -3.55, "HSE06": -2.65, "DD-PBE0": -2.73}, "r²SCAN_lowest_sites": {"cell 1": {"from_its_crystal_eV": 0.06, "charge_correction_in_that_eV": 0.36, "film's_bonds_changed": "none", "neighbours_Å": "Se 2.87, Se 2.95, Se 2.98, Ge 3.12", "guest's_Bader_charge_e": 0.92, "cell's_moment_μB": 0, "atoms_within_3.6_Å_of_the_guest_xyz": "Se -2.46 0.07 -1.47; Se -0.46 2.51 1.48; Se -1.75 -1.72 1.68; Ge 1.87 -0.43 2.46; Se 1.12 1.81 -2.58; Se 3.07 1.07 0.84; Se -0.52 -3.20 -1.01"}, "cell 2": {"from_its_crystal_eV": 0.05, "charge_correction_in_that_eV": 0.37, "film's_bonds_changed": "none", "neighbours_Å": "Se 2.94, Se 2.96, Se 3.00, Se 3.05", "guest's_Bader_charge_e": 0.97, "cell's_moment_μB": 0, "atoms_within_3.6_Å_of_the_guest_xyz": "Se 2.79 0.09 -0.90; Se -1.55 -0.12 -2.52; Se -2.80 -0.48 0.96; Se -0.41 -2.99 -0.46; Ge -0.95 3.13 0.15; Se -0.01 -1.51 2.98"}}}, "+4": {"mean_from_its_crystal_eV": {"r²SCAN": 1.3, "r²SCAN+rVV10": 1.16, "PBEsol": 0.76}, "mean_from_the_free_atom_eV": {"r²SCAN": -1.52, "r²SCAN+rVV10": -1.94, "PBEsol": -2.58, "HSE06": -1.56, "DD-PBE0": -1.64}, "r²SCAN_lowest_sites": {"cell 1": {"from_its_crystal_eV": 1.49, "charge_correction_in_that_eV": 0.97, "film's_bonds_changed": {"broken": {"Ge–Se": 3, "Ge–Ge": 2}, "made": {"Ge–Se": 6}}, "neighbours_Å": "Se 2.91, Se 2.92, Se 2.98, Se 3.21", "guest's_Bader_charge_e": 0.98, "cell's_moment_μB": 0, "atoms_within_3.6_Å_of_the_guest_xyz": "Se -1.21 1.11 2.40; Se -2.43 -1.15 -1.14; Se 0.12 -2.68 1.30; Se 1.12 -0.37 -2.99; Se -0.97 2.26 -2.16; Se 2.31 2.53 -0.06; Ge 1.51 -3.22 -0.52"}, "cell 2": {"from_its_crystal_eV": 1.1, "charge_correction_in_that_eV": 1.11, "film's_bonds_changed": {"made": {"Ge–Se": 1}}, "neighbours_Å": "Se 2.95, Se 2.95, Se 3.01, Se 3.04, Ge 3.23", "guest's_Bader_charge_e": 0.98, "cell's_moment_μB": 0, "atoms_within_3.6_Å_of_the_guest_xyz": "Se -1.56 -0.06 -2.51; Se 2.82 0.14 -0.87; Se -2.80 -0.53 0.99; Se -0.45 -2.97 -0.43; Ge -0.86 3.11 0.11; Se -0.03 -1.41 3.02"}}}}, "charges_with_no_value": {"+1": "In r²SCAN a hole lies in the film, or in a new bond between its anions, in most or all of the cells.", "+3": "In r²SCAN a hole lies in the film, or in a new bond between its anions, in most or all of the cells."}, "doubts": ["Some of these results are doubtful; see the notes after them."], "notes_on_the_results": {"doubts": ["No lower charge than the stablest was tried.", "At charge +4, the cells' sites rank quite differently in PBEsol than in r²SCAN, so the mean there is probably too high, and its levels unsure."]}, "run_times": ["the guest's starting places, by geometry alone, 2 runs: 8 s each on 4 vCPUs (AMD EPYC 9755).", "relaxations with a learned potential, and not DFT, 20 runs (105 atoms): 3 to 21 s each on one shared H100.", "relaxations at each charge, in r²SCAN at the searches' cutoff, in our DFT code, 2 runs (105 atoms): 143 to 152 s each on one H100.", "single points in r²SCAN, then r²SCAN+rVV10, then PBEsol, with the search for lower states, in our DFT code, 8 runs (104 to 105 atoms): 242 to 712 s each on 8 vCPUs (AMD EPYC, AMD EPYC 9755).", "single points in HSE06, then DD-PBE0, with the search for lower states, in our DFT code, 2 runs (104 atoms): 42 to 49 s each on one H200.", "relaxations at each charge, in r²SCAN at the searches' cutoff, in our DFT code, 2 runs (105 atoms): 661 to 1,053 s each on 4 vCPUs (AMD EPYC 9755).", "single points in HSE06, then DD-PBE0, with the search for lower states, in our DFT code, 6 runs (105 atoms): 46 to 58 s each on one H100.", "relaxations of the film with the guest taken out, in r²SCAN at the searches' cutoff, in our DFT code, 2 runs (104 atoms): 551 to 781 s each on 4 vCPUs (AMD EPYC 9755).", "single points in r²SCAN, with the search for lower states, in our DFT code, 2 runs (104 atoms): 382 to 419 s each on 8 vCPUs (AMD EPYC 9755).", "the free atom in r²SCAN, in our DFT code (1 atoms): 520 s on 8 vCPUs (AMD EPYC).", "the free atom in r²SCAN+rVV10, in our DFT code (1 atoms): 533 s on 8 vCPUs (AMD EPYC).", "the free atom in PBEsol, in our DFT code (1 atoms): 472 s on 8 vCPUs (AMD EPYC).", "the free atom in HSE06, in our DFT code (1 atoms): 110 s on 8 vCPUs (AMD EPYC).", "the free atom in DD-PBE0, in our DFT code (1 atoms): 164 s on 8 vCPUs (AMD EPYC 9755).", "the guest's own crystal, relaxed in r²SCAN, in our DFT code (1 atoms): 16 s on 8 vCPUs (AMD EPYC).", "the guest's own crystal, relaxed in r²SCAN+rVV10, in our DFT code (1 atoms): 16 s on 8 vCPUs (AMD EPYC).", "the guest's own crystal, relaxed in PBEsol, in our DFT code (1 atoms): 12 s on 8 vCPUs (AMD EPYC)."]}